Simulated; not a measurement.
{"formula": "PtAl", "space_group": "P2_13", "property": "relaxed structure and ground state", "method": {"name": "PBE+D3", "program": "dft", "in_general": "The crystal is relaxed with density functional theory in a plane-wave PAW code, using PBE+D3, with spin. That is PBE, a GGA functional, with the D3(BJ) correction for dispersion forces. DFT starts from a learned potential's guess (PET-MAD or PET-OMat) where that lies near the starting structure, and from the starting structure too where the guess goes far. A few collinear magnetic orders are tried wherever a moment survives, and the relaxation keeps the starting symmetry unless such an order lowers it. All this is at 0 K, for perfectly ordered crystals, without zero-point energy, spin–orbit coupling or a Hubbard U."}, "structure": {"cell": {"a": 4.862}, "sites": [["Pt", "4a", 0.0954, 0.0954, 0.0954], ["Al", "4a", 0.4055, 0.4055, 0.4055]], "relaxed_in": "PBE+D3", "starting_structure": "a calculated one from the Materials Project", "before_relaxation": {"space_group": "P2_13", "cell": {"a": 4.879}, "sites": [["Pt", "4a", 0.0949, 0.0949, 0.0949], ["Al", "4a", 0.406, 0.406, 0.406]]}}, "values": {"volume_Å3_per_atom": 14.36, "density_g_per_cm3": 12.84, "formation_energy_eV_per_atom": -1.054, "band_gap_eV": 0.0, "magnetic_order": "none"}, "notes_on_the_results": {"notes": ["Relaxed PtAl: space group P2_13, 8 atoms in the primitive cell, 14.36 Å³ per atom, 12.84 g/cm³", "Neighbours: Pt has 7 Al (6 at 2.60 and 1 at 2.61 Å) and 6 Pt at 3.00 Å. Al has 7 Pt (6 at 2.60 and 1 at 2.61 Å) and 6 Al at 3.01 Å.", "Formation energy: −1.054 eV per atom, from fcc Pt (space group Fm-3m) and fcc Al (space group Fm-3m).", "Magnetism: no moments. No lower state came from starting with parallel spins.", "Band gap (PBE+D3): none, so it is a metal. Its electrons could fill whole bands, but these overlap the next by at least 1.16 eV. The density of states at the Fermi level, averaged over about 0.1 eV, is 0.15 per eV per atom."]}, "run_times": {"this_calculation": ["PBE+D3 single point, 5 runs (8 atoms): from 6 s (250 k-points, spin-polarised, light settings) to 10 s (686 k-points) on 4 vCPUs (Intel Xeon), summing to 38 s.", "PBE+D3 relaxation (8 atoms, 432 k-points, 5 steps): 18 s on 4 vCPUs (Intel Xeon).", "PBE+D3 single point with band energies (8 atoms, 432 k-points, bands at 121 k-points): 18 s on 4 vCPUs (Intel Xeon).", "s-dftd3, D3 dispersion energies at several volumes (8 atoms): 1 s on 4 vCPUs (AMD EPYC).", "Together these used 5.0 vCPU-minutes."]}}